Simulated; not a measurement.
{"material": "amorphous As₃₆Ge₂₆Se₃₈", "family": "selector and phase-change alloys", "design": {"base": "As", "second": "Ge", "second_percent": 26, "third": "Se", "third_percent": 38, "fourth": null, "fourth_percent": 0}, "nominal_atomic_percent": {"As": 36.0, "Ge": 26.0, "Se": 38.0}, "method": "One cell of this glass, which learned potentials quenched from the melt and DFT then relaxed. One cell's values scatter about the glass's. The melts were cooled under a load, which was chosen to bring six trial glasses near their measured densities. So fast a quench leaves more disorder than a real glass has, and the composition may really crystallise or unmix. VASP then calculated the cells in r²SCAN+rVV10 at one k-point, without spin. A cell counts as relaxed if no force is over 0.15 eV/Å. A learned potential proposes how the ions follow a strain or a field, and directions in which it slides are pinned. That can leave one cell's modulus a fifth too high. The moduli are Voigt's averages, an upper bound. Neighbours are counted within 0.4 Å of the sum of their covalent radii but not across four-membered rings, and their means are over the atoms. The mean bond length averages each kind of bond's median. The formation energy is from the elements' crystals and molecules, whose runs had their own cutoff and k-meshes, with no correction. The electrons' responses are plain r²SCAN's. The spectrum is of independent electrons on a finer mesh, with the empty bands raised by HSE06's shift. Tauc's line is fitted where α is 100,000 to 400,000 per cm. The index is at 1550 nm, from that spectrum alone. The index leaves out the defects' absorption, below the Tauc gap or under 0.25 eV in r²SCAN. A nearly gapless cell's index can be a fifth from the others'.", "check_against_measurements": {"summary": "Against measurements on chalcogenide films and glasses, this method's mean error, and its root-mean-square error in a change, were: density 3% low and 4% (32 cases, and 1 with no value); Young's modulus 14% low and 20% (32 cases); index 7% high and 11% (18 cases); dielectric constant κ 4% high and 24% (8 cases, and 2 with no value); Tauc gap 22% low and 29% (27 cases). Over amorphous materials of all sorts, they were 1% high and 2% for 50 bond lengths, and 1% high and 13% for 53 coordination numbers. Between like materials the Tauc gap did no better than predicting no change. There were too few cases to judge dielectric constant κ. No formation energy or thermal conductivity was compared.", "properties": {"density": {"bar": "met", "least_change_taken_as_resolved": "10%"}, "Young's modulus": {"bar": "missed, with an error in a change of 20%, against a bar of 13% and 44% for predicting no change", "least_change_taken_as_resolved": "22%"}, "refractive index": {"bar": "missed, with an error in a change of 11%, against a bar of 3.5% and 22% for predicting no change", "least_change_taken_as_resolved": "13%"}, "mean bond length": {"bar": "missed, with an error in a change of 2.7% among films, against a bar of 2% and 22% for predicting no change", "least_change_taken_as_resolved": "4%"}, "mean coordination number": {"bar": "missed, with an error in a change of 13% (15% among films), against a bar of 10% and 69% for predicting no change", "least_change_taken_as_resolved": "17%"}}, "failed": {"Tauc gap, between like materials": "an error in a change of 29%, against a bar of 9% and 24% for predicting no change"}}, "atoms_in_the_cell": {"As": 36, "Ge": 26, "Se": 38}, "density_g_per_cm3": 4.677, "youngs_modulus_gpa": 26.615, "mean_coordination": 2.88, "mean_bond_length_angstrom": 2.444, "formation_energy_ev_per_atom": -0.061, "bulk_modulus_gpa": 20.213, "shear_modulus_gpa": 10.392, "failures": [], "structure_from_the_learned_potential": {"cubic_cell_side_angstrom": 13.945, "positions_angstrom": {"As": [[11.877, 1.418, 5.769], [5.863, 6.913, 0.94], [10.093, 5.013, 4.962], [4.472, 4.351, 7.535], [10.36, 7.859, 6.57], [9.161, 5.775, 7.132], [2.233, 4.928, 8.487], [1.414, 1.121, 3.769], [2.044, 0.865, 8.848], [10.259, 3.135, 12.783], [4.62, 12.699, 10.101], [3.452, 2.473, 11.97], [11.785, 5.084, 12.84], [3.102, 0.968, 5.539], [0.475, 6.646, 10.424], [9.772, 12.854, 11.732], [2.431, 1.443, 1.539], [6.511, 2.807, 13.557], [5.336, 13.576, 2.265], [11.701, 6.319, 9.711], [4.376, 8.754, 1.638], [2.249, 7.449, 1.909], [12.453, 6.989, 7.497], [4.761, 2.052, 2.263], [5.702, 13.449, 12.264], [9.455, 9.244, 8.424], [7.078, 1.447, 11.534], [8.182, 2.372, 7.191], [2.243, 6.332, 13.626], [4.522, 0.696, 8.578], [4.673, 2.64, 4.65], [0.276, 7.57, 12.723], [9.265, 5.073, 1.631], [10.888, 8.496, 10.305], [10.693, 6.696, 0.459], [4.102, 9.877, 13.323]], "Ge": [[8.871, 11.121, 0.559], [6.81, 1.43, 5.313], [4.706, 7.172, 4.269], [13.048, 4.586, 0.916], [0.549, 12.749, 3.778], [5.209, 2.286, 10.28], [9.745, 2.594, 5.259], [13.347, 2.614, 4.128], [11.794, 10.91, 2.935], [4.476, 13.106, 4.518], [13.486, 0.804, 11.16], [12.199, 4.905, 6.244], [0.586, 8.866, 9.304], [7.457, 12.076, 11.29], [8.414, 9.113, 3.599], [13.101, 10.013, 6.123], [7.152, 7.12, 6.683], [6.826, 7.85, 12.876], [7.768, 6.81, 2.479], [2.376, 11.407, 7.018], [10.09, 0.771, 10.043], [12.534, 11.678, 12.567], [1.753, 9.57, 12.614], [1.991, 3.04, 10.029], [1.869, 10.925, 2.595], [8.303, 4.48, 13.395]], "Se": [[3.004, 6.393, 10.196], [1.664, 13.712, 10.972], [1.414, 9.02, 6.98], [4.959, 8.444, 11.583], [6.533, 11.472, 9.226], [0.194, 4.705, 4.841], [13.7, 3.166, 10.86], [12.274, 2.908, 7.573], [12.339, 13.201, 2.863], [3.243, 13.103, 1.147], [12.508, 10.111, 9.41], [8.157, 6.239, 11.742], [8.359, 1.711, 3.5], [8.822, 0.232, 8.07], [4.71, 6.721, 6.908], [9.98, 3.133, 10.394], [12.225, 13.867, 9.349], [4.732, 4.295, 12.9], [7.22, 10.671, 2.157], [5.902, 4.434, 9.428], [8.234, 9.942, 12.472], [6.672, 5.627, 4.206], [13.633, 9.534, 3.631], [2.171, 10.242, 10.353], [11.122, 10.245, 0.713], [3.148, 5.618, 3.184], [8.955, 13.433, 0.005], [6.449, 13.047, 5.796], [12.527, 6.585, 2.062], [0.183, 12.443, 6.176], [1.377, 4.223, 0.39], [7.445, 8.054, 8.947], [12.583, 0.161, 13.224], [3.487, 10.925, 4.777], [7.071, 9.271, 5.576], [0.699, 11.307, 13.848], [12.269, 2.61, 2.008], [10.081, 10.707, 4.498]]}}, "structure_relaxed_by_dft": {"cubic_cell_side_angstrom": 13.913, "positions_angstrom": {"As": [[11.872, 1.462, 5.638], [5.683, 6.723, 1.066], [10.092, 5.104, 4.953], [4.494, 4.427, 7.496], [10.435, 7.864, 6.539], [9.23, 5.795, 7.197], [2.27, 4.994, 8.538], [1.472, 1.194, 3.691], [1.986, 0.858, 8.65], [10.234, 3.079, 12.747], [4.496, 12.608, 10.029], [3.428, 2.348, 11.821], [11.602, 5.139, 12.812], [3.108, 0.977, 5.503], [0.405, 6.637, 10.46], [9.715, 12.715, 11.564], [2.482, 1.479, 1.459], [6.421, 2.611, 13.505], [5.321, 13.478, 2.202], [11.767, 6.481, 9.733], [4.417, 8.743, 1.715], [2.247, 7.523, 2.015], [12.557, 7.059, 7.47], [4.813, 2.015, 2.224], [5.625, 13.291, 12.19], [9.601, 9.381, 8.341], [7.036, 1.292, 11.469], [8.184, 2.425, 7.124], [2.264, 6.399, 13.658], [4.471, 0.595, 8.439], [4.643, 2.659, 4.619], [0.301, 7.636, 12.748], [9.082, 4.963, 1.683], [10.953, 8.678, 10.304], [10.394, 6.676, 0.487], [4.189, 9.916, 13.406]], "Ge": [[8.824, 11.011, 0.602], [6.786, 1.473, 5.261], [4.767, 7.163, 4.464], [12.917, 4.675, 0.897], [0.581, 12.818, 3.746], [5.208, 2.173, 10.154], [9.75, 2.668, 5.182], [13.332, 2.66, 4.014], [11.716, 11.104, 3.115], [4.441, 13.051, 4.451], [13.358, 0.698, 10.898], [12.244, 4.978, 6.173], [0.733, 8.825, 9.303], [7.372, 11.841, 11.233], [8.884, 8.802, 3.575], [12.646, 10.375, 6.117], [7.224, 7.13, 6.71], [6.753, 7.68, 13.022], [7.605, 6.717, 2.635], [2.33, 11.384, 7.03], [9.928, 0.752, 9.948], [12.406, 11.412, 12.535], [1.838, 9.623, 12.614], [1.958, 2.989, 9.924], [1.771, 10.87, 2.7], [8.201, 4.306, 13.428]], "Se": [[3.111, 6.26, 10.363], [1.495, 13.466, 10.657], [1.481, 9.036, 7.017], [4.93, 8.361, 11.704], [6.319, 11.238, 9.205], [0.217, 4.765, 4.684], [13.642, 3.074, 10.803], [12.302, 2.949, 7.453], [12.493, 13.274, 2.556], [3.202, 13.071, 1.068], [12.721, 10.253, 9.663], [8.046, 6.09, 11.813], [8.324, 1.768, 3.443], [8.595, 0.232, 8.016], [4.785, 6.83, 7.167], [9.871, 3.117, 10.353], [12.018, 13.896, 9.058], [4.682, 4.155, 12.8], [7.427, 10.555, 2.374], [5.974, 4.308, 9.368], [8.229, 9.774, 12.507], [6.589, 5.461, 4.441], [13.515, 9.621, 3.774], [2.449, 10.042, 10.356], [11.039, 10.163, 0.971], [3.251, 5.646, 3.163], [8.869, 13.297, 13.782], [6.463, 13.042, 5.681], [12.294, 6.653, 2.036], [0.176, 12.56, 6.144], [1.29, 4.312, 0.416], [7.637, 8.157, 8.972], [12.324, 0.051, 12.898], [3.444, 10.86, 4.762], [7.275, 9.15, 5.453], [0.713, 11.469, 13.615], [12.265, 2.599, 1.895], [10.443, 11.325, 5.038]]}}, "run_times": ["melt and quench on a learned NEP in LAMMPS, and an anneal on PET-MAD-S 1.6, 6 runs (100 atoms): 1,124 to 1,145 s each on 4 vCPUs (AMD EPYC).", "r²SCAN+rVV10 relaxation in VASP, 6 runs (100 atoms): 463 to 1,043 s each on 16 vCPUs (AMD EPYC, Intel Xeon).", "r²SCAN response to a field in VASP, 4 runs (100 atoms): 1,121 to 3,859 s each on 16 vCPUs (AMD EPYC, Intel Xeon).", "r²SCAN+rVV10 force constants in VASP, 4 runs (100 atoms): 545 to 1,627 s each on 16 vCPUs (AMD EPYC, Intel Xeon).", "r²SCAN+rVV10 elastic constants in VASP, 6 runs (100 atoms): 542 to 1,271 s each on 16 vCPUs (AMD EPYC, Intel Xeon).", "HSE06 levels in VASP, 4 runs (100 atoms): 158 to 265 s each on 16 vCPUs (AMD EPYC, Intel Xeon).", "r²SCAN optical spectrum in VASP, 4 runs (100 atoms): 422 to 759 s each on 16 vCPUs (AMD EPYC)."]}